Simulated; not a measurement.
{"formula": "La3RuN", "space_group": "Pnma", "property": "optical response and colour of a metal", "method": {"name": "r²SCAN", "program": "dft", "known_error": "In our tests on 21 metals, its reflectance near 633 nm missed the measured one by 4 percentage points in the median, but by 19 to 28 in copper, TiN and AuAl₂, and in an earlier test by 38 in VN."}, "notes": ["The spectrum is that of independent particles, without local fields or spin–orbit coupling. The free electrons' damping isn't calculated, but taken as 0.1 eV. The transitions between bands are smeared by 0.1 eV, and their lifetimes, which would smooth peaks and dips, are left out.", "A reflectance is a flat surface's at normal incidence, and the colour is that of its mirror reflection in daylight. They and ε are means over polarisations. The film is free-standing and has that mean ε, and the sunlight is AM1.5G. The sphere is far smaller than the wavelength, and a value for a range is a mean over photon energy.", "r²SCAN misplaces the f levels of La, so the transitions from or to them are unreliable.", "The lowest plasmon is taken as the first energy at which ε₁ rises through zero with an ε₂ under 2, or under 5 if that zero is sharp. The strongest peak of energy loss can lie far higher. Over 8 eV ε₁ often grazes zero, so the plasmon can be many eV wide, and another zero could have counted. Its energy hasn't been tested against measurement."], "structure": {"cell": {"a": 7.065, "b": 9.738, "c": 6.924}, "sites": [["La", "4c", 0.06, 0.25, 0.0959], ["La", "8d", 0.1825, 0.0556, 0.6836], ["Ru", "4c", 0.4335, 0.25, 0.9742], ["N", "4a", 0, 0, 0]], "relaxed_in": "r²SCAN", "starting_structure": "a guess, made by putting other elements into another crystal's structure, and relaxing or resizing it with learned potentials"}, "values": {"unscreened_plasma_energy_of_free_electrons_eV": 2.37, "least_unscreened_plasma_energy_over_polarisations_eV": 1.88, "polarisation_of_plasmon_and_onset": "along b", "lowest_plasmon_eV": 11.17, "interband_onset_eV": null, "reflectance_percent": {"450 nm": 47, "550 nm": 47, "633 nm": 49, "650 nm": 49}, "permittivity_at_633_nm": {"ε1": 4.2, "ε2": 19}, "interband_ε2": {"0.5 eV": 63, "0.75 eV": 35, "1 eV": 21, "1.25 eV": 19, "1.5 eV": 18, "2 eV": 18, "3 eV": 13, "5 eV": 6.9}, "colour_CIELAB": {"L*": 75, "a*": 1, "b*": 1, "C*": 2}, "sunlight_absorbed_by_an_opaque_piece_percent": 49, "daylight_through_a_10_nm_film_percent": 27, "width_of_hyperbolic_range_eV": 0.0, "absorption_of_a_small_sphere_in_water_um2_per_um3": {"400 to 700 nm": 15, "700 to 1350 nm": 6.3}, "mean_interband_ε2_from_800_to_2500_nm": 28}, "ground_state": {"method": "r²SCAN", "program": "dft", "energy_above_hull_meV_per_atom": 16, "magnetic_order": "none"}, "notes_on_the_results": {"notes": ["The free electrons' plasma energy is 2.37 eV (1.9 along a, 2.8 along b and 2.4 along c). The plasmon is given for light polarised along b, where the crystal conducts best. That polarisation's ε₁ first rises through zero at 1.07 eV, but with an ε₂ of 16 that is too damped to count as a plasmon. The lowest zero that is sharp, or has little loss, is the plasmon at 11.17 eV.", "For light polarised along b, the ε₂ of the transitions between bands is already over 1 at 0.3 eV, the lowest energy that is looked at, so no onset is given. A clear window, in which it stays under 1 just above the plasmon, is looked for only where the plasmon lies under 5 eV.", "At 633 nm, depending on the polarisation, it reflects 51% along a, 49% along b and 47% along c, a contrast of 5 points by the unrounded values.", "The absorption of a small sphere of it in water has no strong, clear peak between 0.5 and 5 eV, but rises to 75 μm² per μm³ by 5 eV. The sphere's plasmon needs ε₁ near −3.5 and a small ε₂.", "From 2.45 eV to 3.26 eV, ε₁ is negative for one polarisation and positive for another, and that is the widest of several such stretches. But to count as hyperbolic it has to be larger in size than ε₂ in both, and no such range is 0.05 eV wide. Within that stretch it comes nearest at 3.04 eV, where ε is −1.8 + 13i along a, 2.3 + 13i along b and 1.1 + 13i along c."]}, "run_times": {"this_property": ["r²SCAN single point with independent-particle optics (20 atoms, 144 k-points, 72-point k-mesh for the optics, 407 bands, k·p interpolation between the k-points): 2.3 min on 16 vCPUs (AMD EPYC)."]}}